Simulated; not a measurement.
{"title": "Selective deposition: binding and first reactions of Ru(EtCp)₂ [bis(ethylcyclopentadienyl)ruthenium] on bare amorphous Al₂O₃", "notation": "A star marks what is bound to the surface. EtCp is ethylcyclopentadienyl.", "series": [{"series": "Selective deposition: Ru(EtCp)₂ [bis(ethylcyclopentadienyl)ruthenium] on each surface", "what_changes": "the surface"}, {"series": "Selective deposition: each precursor on bare amorphous Al₂O₃", "what_changes": "the precursor"}], "method": {"slab": "The slab was cut from a glass that the learned potential PET-MAD-S 1.6 quenched from the melt, and that r²SCAN+rVV10 relaxed to zero stress. Its lower part is held, and carries three split water molecules. That potential placed the water, and annealed the slab, and r²SCAN+rVV10 then chose among several forms. For this record DFT relaxed all but the 52 held atoms of the slab's 99 (Al₃₆H₆O₅₇), in a periodic cell of 10.36 by 10.70 Å at 90° (1.11 nm²) that is 32.5 Å high.", "dft": "Plane-wave PAW DFT, with a cutoff of 540 eV (around which the plane waves fade out), the Γ point alone, Gaussian smearing of 0.01 eV and a dipole correction. Each gas is one molecule in a box, at the same cutoff. Structures were converged on r²SCAN+rVV10's own forces, to 0.03 eV/Å unless a doubt says otherwise, by our optimiser, in which a learned potential only chooses the next point. Each energy is then a single point with a search for lower electronic states, magnetic ones included. The values in HSE06-D3(BJ), optB88-vdW, rev-vdW-DF2 and ωB97M-V are such single points on r²SCAN+rVV10's structures, and not those methods' own minima or saddles.", "search_for_poses": "Poses of the whole molecule were proposed by the learned potential PET-MAD-S 1.6.0 and another learned potential, from 240 starts and by brief heating. DFT relaxed 7 of the lowest. The bound state is the lowest that stayed whole, of those and of the reactions' own starts, and a lower one may exist.", "search_for_reactions": "The sorts of reaction were chosen by rule, from the molecule's groups and the face's sites. Each was searched with the potential PET-MAD (PET-MAD-S 1.6, learned from r²SCAN without spin), with D3(BJ) added, from many docked starts at a few sites of each kind and from the lowest poses, by climbing from half-made bonds and by driving them. A second search with a learned potential proposed further paths. DFT followed the likeliest paths of the likeliest sorts, going by their tops and by how firmly their products are held. A product is its own path's, and a lower one may lie at another site. A saddle has a negative curvature in DFT, and was followed down on both sides. No barrier was searched for between the gas, the bound state and a path's own start. A lower path, or another reaction altogether, may exist.", "warnings": "The optimiser's points go through the program's interface for dynamics, which can warn of a trajectory's energy whenever the search jumps to an unrelated structure. A real change of electronic state at a given structure shows against its single point, and is then listed as a doubt.", "states": "All of these are r²SCAN+rVV10's, unless a key names another method. An atom's number is its place in the cell, and a bonded neighbour is any atom within about 1.3 times the sum of the covalent radii, which at a saddle can be a mere contact. Energies count from the surface before the step, with any arriving gas far away. An imaginary wavenumber is from DFT's curvature along a direction that the optimiser's model gave, so its size is a lower limit. A slab's gap and edges are those of the whole thin slab at its k-points, surface states and underside included, so they aren't the material's own. Where a molecule has no bound empty level, its LUMO is a state of its box. The dipole is the whole cell's, and is positive where its positive end is on top. Lists of vibrations hold the other atoms still, and so can give a smaller imaginary one. Positions are those of the molecule and the atoms that hold it, with the vacuum along +z."}, "known_errors": ["This method's transition states missed our check against measurements: r²SCAN+rVV10 put 18 of 19, mostly of small molecules on silicon and metals, lower against the gas than experiments do, and was off by 0.38 eV on average (76% of their mean size, or 3.7 decades in a rate at 250 °C), and rev-vdW-DF2 by 0.30 eV (59%). A second check judged r²SCAN+rVV10's mean errors by pass marks that we fixed beforehand. Its measurements are mostly of small molecules, and its desorptions mostly of weakly bound ones, near 200 K. The 55 free-energy barriers to desorption from metals were 22% off, mostly too high, which passes, but is no better than guessing one value for all (rev-vdW-DF2 was 30% off, mostly too low, and misses). Without Au and Ag r²SCAN+rVV10's error is 32%, which would miss. The 31 on bare oxides and graphite were 18% off, which passes (rev-vdW-DF2 was 29% off, and misses). The 20 prefactors of desorption were 1.5 decades off, mostly too high, which only just passes, but is no better than guessing one value for all. The 16 free-energy barriers to a first reaction on metals were 26% off, mostly too low, which misses (rev-vdW-DF2 was 26% off, mostly too low, and misses). The 14 free-energy barriers to a layer's decomposition on metals were 51% off, mostly too high, which misses, and is no better than guessing one value for all (rev-vdW-DF2 was 50% off, and misses). The worst was four times too high, in a perfect layer that left its fragments no free site, and 3 more layers gave no value. The 10 chances that a precursor reacts at a collision were 4.2 decades off, too high in 8, which misses, and is no better than guessing one value for all (rev-vdW-DF2 was 4.0 decades off, too high in 8, and misses). About half of those references are our estimates from the dose that saturates a face, whereas the calculation is for its best site. The 12 chances that H₂ or CH₄ reacts at a collision with a metal were 1.6 decades off, too high in 12, which passes (rev-vdW-DF2 was 1.0 decades off, too high in 10, and passes). The 43 full layers' densities were 27% off, which misses. On metals the outcome was right for 42 of 43 molecules that react on heating, and 18 of 27 that leave whole, which misses. Another 5 of its slowest cases hadn't ended. No rate was checked for a precursor of Mo, Ru or Hf, on a native oxide, or for any precursor on a layer.", "In r²SCAN+rVV10, 39 bound states moved by 0.02 eV on average (1% of the binding), and by 0.2 eV at most. The tops of 34 fastest reactions moved by 0.11 eV (11% of the barrier): four were lower by 0.1 to 0.5 eV, and three were higher, the worst by 0.8 and 1.2 eV. Once a slower reaction's top fell by 0.5 eV, which made it the fastest. Both searches share their potentials and their rules for sites, so they can miss the same path.", "Outside the rates, energies are electronic ones, extrapolated to no smearing, with no zero-point, thermal or entropy terms and no spin–orbit coupling. They hold for this slab and coverage, and the slab's size wasn't varied for this case.", "The face is one ideal slab, without steps, defects or impurities other than any that its description names, and it carries one such molecule in each cell.", "These are calculated steps on ideal slabs, and no forecast of whether or where a film grows, even where the methods agree. A rule that we built on such steps called 22 of 50 published cases of selective deposition rightly (44%), where always saying “no selectivity” gets 25."], "doubts": ["This is one patch of 1.1 nm² of one glass, whose sites differ from each other and from other patches'.", "Some of these results are doubtful; see the notes after them."], "binding": {"value": {"quantity": "adsorption energy, which is negative where it binds. With its sign turned it's the barrier to desorption, if none lies in the way of adsorption", "eV": {"r²SCAN+rVV10": -1.63, "HSE06-D3(BJ)": -1.77, "optB88-vdW": -1.87, "rev-vdW-DF2": -1.55, "ωB97M-V": -1.75}, "agreement": "The slab's 5 methods with dispersion agree on the sign, and span 0.32 eV, or 20% of r²SCAN+rVV10's value."}, "relaxed_poses_above_the_lowest_in_r²SCAN+rVV10_eV": "0.00, 0.07, 0.07, 0.07, 0.42, 0.45, 0.66. These are the relaxations' own energies, before any search for a lower magnetic state.", "held_by": "1 bond between its C and the face's Al", "shortest_distances_Å": {"its C to the face's Al": 2.55}, "states": {"the surface alone": {"bonded_neighbours_Å": {"Al75": "O77 1.69, O90 1.70, O79 1.79, O67 1.87"}, "bader_charges_e": {"Al75": 2.56}, "gap_eV": {"r²SCAN+rVV10": 4.33, "HSE06-D3(BJ)": 5.39}, "band_edges_from_the_vacuum_eV": {"r²SCAN+rVV10": {"highest_filled": -7.2, "lowest_empty": -2.87}, "HSE06-D3(BJ)": {"highest_filled": -8.03, "lowest_empty": -2.64}}, "dipole_e_Å": -0.65}, "the free molecule": {"bonded_neighbours_Å": {"Ru100": "10 C at 2.18 to 2.19", "C105": "H114 1.08, C106 1.43, C102 1.43, Ru100 2.18"}, "bader_charges_e": {"Ru100": 0.66, "C105": -0.12}, "homo_lumo_gap_eV": {"r²SCAN+rVV10": 4.27, "HSE06-D3(BJ)": 5.01}}, "the bound molecule": {"bonded_neighbours_Å": {"Al75": "O90 1.72, O77 1.78, O79 1.82, C105 2.55", "Ru100": "10 C at 2.17 to 2.23", "C105": "H114 1.09, C106 1.43, C102 1.44, Ru100 2.22, Al75 2.55"}, "bader_charges_e": {"Al75": 2.5, "Ru100": 0.4, "C105": -0.26, "sum over the atoms from the gas": 0.08}, "gap_eV": {"r²SCAN+rVV10": 3.88, "HSE06-D3(BJ)": 5.07}, "dipole_e_Å": 0.65}}, "vibrations": {"method": "r²SCAN+rVV10, harmonic, with imaginary wavenumbers written as negative", "moving_atoms": "C14H18Ru", "zero_point_energy_less_the_reactants_eV": 0.05, "wavenumbers_per_cm": [3237, 3230, 3225, 3216, 3208, 3196, 3186, 3112, 3110, 3110, 3086, 3080, 3056, 3055, 3022, 3016, 3009, 3006, 1506, 1505, 1493, 1490, 1487, 1482, 1466, 1462, 1416, 1414, 1410, 1400, 1386, 1385, 1382, 1369, 1322, 1320, 1288, 1283, 1241, 1239, 1235, 1201, 1095, 1086, 1075, 1072, 1070, 1061, 1051, 1050, 1035, 1029, 999, 984, 980, 942, 923, 915, 910, 898, 885, 863, 855, 853, 840, 833, 799, 785, 682, 629, 615, 612, 606, 602, 485, 462, 428, 421, 391, 380, 359, 335, 288, 258, 245, 241, 205, 187, 160, 109, 102, 99, 89, 79, 68, 58, 42, 34, 27]}, "positions_Å": "Al75 9.27 2.56 15.57; O77 9.17 0.93 14.87; O79 10.53 2.90 14.31; O90 8.66 4.16 15.35; Ru100 9.19 2.34 18.19; C101 11.00 2.25 19.40; C102 11.39 1.97 18.06; C103 12.18 0.80 17.58; C104 13.68 1.06 17.73; C105 11.06 3.14 17.29; C106 10.47 4.12 18.15; C107 10.45 3.57 19.46; H108 11.11 1.57 20.23; H109 11.89 -0.10 18.13; H110 11.95 0.58 16.53; H111 13.97 1.93 17.14; H112 14.24 0.20 17.37; H113 13.93 1.25 18.77; H114 11.43 3.32 16.28; H115 10.09 5.08 17.84; H116 10.05 4.05 20.34; C117 7.36 1.67 17.16; C118 7.85 0.58 17.96; C119 8.20 -0.81 17.52; C120 8.87 -1.66 18.59; C121 7.83 1.05 19.31; C122 7.34 2.40 19.33; C123 7.04 2.78 18.00; H124 7.07 1.61 16.12; H125 7.29 -1.31 17.17; H126 8.86 -0.75 16.65; H127 8.21 -1.80 19.46; H128 9.79 -1.19 18.94; H129 9.09 -2.64 18.18; H130 8.16 0.49 20.17; H131 7.23 3.02 20.21; H132 6.63 3.72 17.66"}, "reactions": [{"sort": "scission of its Ru–EtCp bond", "equation": "Ru(EtCp)₂ → Ru(EtCp)* + EtCp*", "reacting_bonds": {"where_the_path's_search_began": "with the molecule's Ru brought to an O atom bonded to three Al, and its C to an Al atom bonded to one Al and four O, across the bond between those", "bonds_to_form": ["Ru100–O90", "C123–Al75"], "bonds_to_break": ["Ru100–C117", "Ru100–C118", "Ru100–C121", "Ru100–C122", "Ru100–C123"], "bonds_free_to_break_or_stay": ["O90–Al75"]}, "outcome": "Two saddles were found on the path.", "doubts": ["Some of these results are doubtful; see the notes after them."], "values": [{"quantity": "barrier, from the bound molecule to the highest saddle", "eV": {"r²SCAN+rVV10": 2.25, "HSE06-D3(BJ)": 2.29, "optB88-vdW": 2.21, "rev-vdW-DF2": 2.25, "ωB97M-V": 2.44}, "agreement": "The slab's 5 methods with dispersion span 0.23 eV, or 10% of r²SCAN+rVV10's value."}, {"quantity": "energy of the highest saddle, from the reactants apart", "eV": {"r²SCAN+rVV10": 0.62, "HSE06-D3(BJ)": 0.52, "optB88-vdW": 0.34, "rev-vdW-DF2": 0.7, "ωB97M-V": 0.69}, "agreement": "The slab's 5 methods with dispersion agree on the sign, and span 0.36 eV, or 58% of r²SCAN+rVV10's value."}, {"quantity": "reaction energy with all the products on the surface, from the reactants apart", "eV": {"r²SCAN+rVV10": 0.14, "HSE06-D3(BJ)": 0.07, "optB88-vdW": -0.1, "rev-vdW-DF2": 0.28, "ωB97M-V": 0.23}, "agreement": "The slab's 5 methods with dispersion disagree on the sign, and span 0.38 eV, or 271% of r²SCAN+rVV10's value."}], "notes": ["Where two minima follow each other on the path, the saddle between them wasn't located. They can differ in conformation or in bonding."], "states": [{"state": "the path's start", "is": "a minimum", "energy_eV": -1.56, "lengths_Å": {"Ru100–O90": 3.51, "C123–Al75": 2.63, "Ru100–C117": 2.22, "Ru100–C118": 2.22, "Ru100–C121": 2.17, "Ru100–C122": 2.19, "Ru100–C123": 2.2, "O90–Al75": 1.72}, "bonded_neighbours_Å": {"Al75": "O90 1.72, O77 1.78, O79 1.81, Ru100 2.63", "O90": "Al75 1.72, Al89 1.83, Al54 1.91", "Ru100": "10 C at 2.16 to 2.24, Al75 2.63", "C117": "H124 1.08, C118 1.42, C123 1.44, Ru100 2.22", "C118": "C117 1.42, C121 1.44, C119 1.50, Ru100 2.22", "C121": "H130 1.08, C122 1.42, C118 1.44, Ru100 2.17", "C122": "H131 1.08, C121 1.42, C123 1.43, Ru100 2.19", "C123": "H132 1.08, C122 1.43, C117 1.44, Ru100 2.20"}, "bader_charges_e": {"Al75": 2.5, "O90": -1.71, "Ru100": 0.4, "C117": -0.1, "C118": -0.08, "C121": -0.12, "C122": -0.09, "C123": -0.19, "sum over the atoms from the gas": 0.09}, "gap_eV": {"r²SCAN+rVV10": 3.94, "HSE06-D3(BJ)": 5.21}, "dipole_e_Å": 0.73, "other_bonds_since_the_reactants": "Al63–O77 and Al75–Ru100 formed, and O67–Al75 parted"}, {"state": "saddle 1", "is": "a saddle", "energy_eV": 0.62, "lengths_Å": {"Ru100–O90": 2.64, "C123–Al75": 2.22, "Ru100–C117": 2.89, "Ru100–C118": 2.89, "Ru100–C121": 2.34, "Ru100–C122": 2.18, "Ru100–C123": 2.41, "O90–Al75": 1.76}, "angles_deg": {"C117–Ru100–O90": 100, "C118–Ru100–O90": 122, "C121–Ru100–O90": 114, "C122–Ru100–O90": 78, "C123–Ru100–O90": 71, "Al75–O90–Ru100": 76, "Ru100–C123–Al75": 74, "O90–Al75–C123": 95}, "imaginary_wavenumber_per_cm": 108, "bonded_neighbours_Å": {"Al75": "O90 1.76, O77 1.80, O79 1.85, O67 2.00, C123 2.22", "O90": "Al75 1.76, Al89 1.80, Al54 1.96", "Ru100": "8 C at 2.09 to 2.41", "C117": "H124 1.08, C118 1.36, C123 1.49", "C118": "C117 1.36, C121 1.47, C119 1.49", "C121": "H130 1.08, C122 1.40, C118 1.47, Ru100 2.34", "C122": "H131 1.08, C121 1.40, C123 1.46, Ru100 2.18", "C123": "H132 1.10, C122 1.46, C117 1.49, Al75 2.22, Ru100 2.41"}, "bader_charges_e": {"Al75": 2.53, "O90": -1.68, "Ru100": 0.66, "C117": -0.06, "C118": -0.02, "C121": -0.11, "C122": -0.15, "C123": -0.51, "sum over the atoms from the gas": 0.03}, "gap_eV": {"r²SCAN+rVV10": 1.79, "HSE06-D3(BJ)": 2.87}, "dipole_e_Å": 0.22, "other_bonds_since_the_reactants": "Al63–O77 formed"}, {"state": "intermediate 1", "is": "a minimum", "energy_eV": 0.54, "lengths_Å": {"Ru100–O90": 2.32, "C123–Al75": 2.2, "Ru100–C117": 3.08, "Ru100–C118": 3.12, "Ru100–C121": 2.5, "Ru100–C122": 2.19, "Ru100–C123": 2.43, "O90–Al75": 1.78}, "other_bonds_since_the_reactants": "Al63–O77 formed"}, {"state": "intermediate 2", "is": "a minimum", "energy_eV": 0.34, "lengths_Å": {"Ru100–O90": 2.19, "C123–Al75": 2.21, "Ru100–C117": 3.2, "Ru100–C118": 3.69, "Ru100–C121": 3.26, "Ru100–C122": 2.32, "Ru100–C123": 2.23, "O90–Al75": 1.78}, "other_bonds_since_the_reactants": "Al63–O77 formed"}, {"state": "saddle 2", "is": "a saddle", "energy_eV": 0.53, "lengths_Å": {"Ru100–O90": 2.2, "C123–Al75": 2.13, "Ru100–C117": 3.5, "Ru100–C118": 3.57, "Ru100–C121": 2.91, "Ru100–C122": 2.3, "Ru100–C123": 2.74, "O90–Al75": 1.79}, "angles_deg": {"C117–Ru100–O90": 90, "C118–Ru100–O90": 109, "C121–Ru100–O90": 109, "C122–Ru100–O90": 82, "C123–Ru100–O90": 69, "Al75–O90–Ru100": 92, "Ru100–C123–Al75": 71, "O90–Al75–C123": 92}, "imaginary_wavenumber_per_cm": 59, "bonded_neighbours_Å": {"Al75": "O90 1.79, O77 1.80, O79 1.85, O67 1.98, C123 2.13", "O90": "Al75 1.79, Al89 1.82, Al54 1.99, Ru100 2.20", "Ru100": "C101 2.11, C106 2.11, C107 2.11, C102 2.12, C105 2.16, C122 2.30, O90 2.20", "C117": "H124 1.08, C118 1.38, C123 1.45", "C118": "C117 1.38, C121 1.42, C119 1.50", "C121": "H130 1.08, C122 1.39, C118 1.42", "C122": "H131 1.09, C121 1.39, C123 1.47, Ru100 2.30", "C123": "H132 1.10, C117 1.45, C122 1.47, Al75 2.13"}, "bader_charges_e": {"Al75": 2.54, "O90": -1.64, "Ru100": 0.71, "C117": -0.05, "C118": -0.03, "C121": -0.04, "C122": -0.17, "C123": -0.51, "sum over the atoms from the gas": -0.03}, "gap_eV": {"r²SCAN+rVV10": 1.95, "HSE06-D3(BJ)": 3.07}, "dipole_e_Å": 0.02, "other_bonds_since_the_reactants": "Al63–O77 formed"}, {"state": "the path's end", "is": "a minimum", "energy_eV": 0.14, "lengths_Å": {"Ru100–O90": 2.21, "C123–Al75": 2.09, "Ru100–C117": 4.12, "Ru100–C118": 4.01, "Ru100–C121": 3.18, "Ru100–C122": 2.68, "Ru100–C123": 3.39, "O90–Al75": 1.79}, "bonded_neighbours_Å": {"Al75": "O90 1.79, O77 1.80, O79 1.87, O67 1.99, C123 2.09", "O90": "Al75 1.79, Al89 1.83, Al54 1.93, Ru100 2.21", "Ru100": "C106 2.13, C105 2.13, C107 2.13, C101 2.15, C102 2.16, O90 2.21, O71 2.24", "C117": "H124 1.08, C118 1.38, C123 1.46", "C118": "C117 1.38, C121 1.43, C119 1.50", "C121": "H130 1.08, C122 1.38, C118 1.43", "C122": "H131 1.08, C121 1.38, C123 1.48", "C123": "H132 1.10, C117 1.46, C122 1.48, Al75 2.09"}, "bader_charges_e": {"Al75": 2.54, "O90": -1.64, "Ru100": 0.64, "C117": -0.06, "C118": -0.04, "C121": -0.05, "C122": -0.12, "C123": -0.52, "sum over the atoms from the gas": -0.15}, "gap_eV": {"r²SCAN+rVV10": 2.44, "HSE06-D3(BJ)": 3.42}, "dipole_e_Å": 0.13, "other_bonds_since_the_reactants": "Al63–O77 and O71–Ru100 formed"}], "vibrations_at_its_top": {"method": "r²SCAN+rVV10, harmonic, with imaginary wavenumbers written as negative", "moving_atoms": "C14H18ORu", "zero_point_energy_less_the_reactants_eV": -0.04, "wavenumbers_per_cm": [3225, 3215, 3213, 3210, 3203, 3194, 3189, 3122, 3103, 3093, 3090, 3062, 3026, 3025, 3023, 3014, 2999, 2981, 1596, 1503, 1500, 1489, 1486, 1478, 1469, 1453, 1423, 1411, 1403, 1401, 1387, 1385, 1375, 1339, 1312, 1282, 1277, 1267, 1245, 1245, 1227, 1176, 1093, 1084, 1080, 1069, 1063, 1060, 1039, 1028, 1016, 1011, 987, 980, 923, 921, 900, 890, 882, 872, 850, 848, 837, 834, 826, 802, 786, 763, 749, 679, 642, 618, 602, 581, 579, 486, 478, 440, 420, 415, 363, 328, 288, 281, 259, 259, 227, 219, 205, 176, 141, 138, 95, 90, 82, 64, 45, 37, 31, 27, 15, -133]}, "positions_Å": {"saddle 1": "Al54 9.85 4.58 13.89; O67 7.57 2.70 13.53; Al75 8.78 2.55 15.11; O77 9.19 0.84 14.76; O79 10.37 2.91 14.24; Al89 7.72 5.76 15.13; O90 8.69 4.28 15.43; Ru100 9.23 3.20 17.78; C101 10.54 2.46 19.23; C102 11.17 2.26 17.95; C103 11.66 0.97 17.39; C104 13.07 0.67 17.91; C105 11.33 3.54 17.35; C106 10.81 4.53 18.25; C107 10.37 3.87 19.43; H108 10.31 1.67 19.94; H109 10.97 0.15 17.63; H110 11.69 1.02 16.29; H111 13.75 1.47 17.64; H112 13.44 -0.26 17.47; H113 13.07 0.58 19.00; H114 11.74 3.70 16.37; H115 10.75 5.60 18.07; H116 9.91 4.35 20.28; C117 7.64 0.79 17.62; C118 7.57 1.14 18.93; C119 7.76 0.27 20.13; C120 8.27 -1.13 19.80; C121 7.33 2.58 18.99; C122 7.06 3.05 17.70; C123 7.41 1.99 16.76; H124 7.88 -0.19 17.23; H125 8.45 0.76 20.83; H126 6.81 0.20 20.67; H127 9.24 -1.10 19.30; H128 7.58 -1.66 19.14; H129 8.38 -1.73 20.71; H130 7.15 3.14 19.91; H131 6.62 4.00 17.43; H132 6.72 1.85 15.92", "the path's end": "Al54 9.88 4.58 13.84; O67 7.58 2.74 13.54; O71 8.75 6.66 16.23; Al75 8.73 2.58 15.15; O77 9.14 0.85 14.81; O79 10.35 2.90 14.26; Al89 7.69 5.74 15.06; O90 8.81 4.34 15.43; Ru100 9.54 4.94 17.42; C101 10.37 3.74 19.01; C102 11.29 3.77 17.93; C103 11.81 2.57 17.23; C104 13.21 2.17 17.71; C105 11.65 5.16 17.73; C106 10.92 5.95 18.69; C107 10.12 5.08 19.47; H108 9.91 2.84 19.38; H109 11.11 1.74 17.39; H110 11.86 2.77 16.16; H111 13.93 2.96 17.48; H112 13.53 1.26 17.21; H113 13.23 1.99 18.79; H114 12.45 5.52 17.09; H115 10.97 7.03 18.79; H116 9.45 5.37 20.27; C117 7.72 1.26 17.72; C118 7.74 1.73 19.01; C119 8.03 0.96 20.27; C120 8.38 -0.51 20.02; C121 7.44 3.13 18.97; C122 7.28 3.53 17.65; C123 7.45 2.34 16.79; H124 7.89 0.23 17.42; H125 8.85 1.44 20.82; H126 7.17 1.03 20.93; H127 9.25 -0.60 19.38; H128 7.55 -1.03 19.53; H129 8.59 -1.02 20.96; H130 7.36 3.77 19.83; H131 6.78 4.44 17.35; H132 6.57 2.14 16.16"}, "notes_on_the_results": {"doubts": ["Ru100–C121 parted between intermediate 1 and intermediate 2, where no saddle was located, so the saddles given are those of other parts of the step."]}}], "rates": {"about": "Rates are by transition-state theory, from each named method's energies on r²SCAN+rVV10's structures, with a value for each temperature. The spread is the range of the methods' logarithms. rev-vdW-DF2 and optB88-vdW are close kin, so their agreement shows little. Gases are ideal, with their translation, rigid rotation, symmetry number and spin. Calculated vibrations are r²SCAN+rVV10's harmonic ones, of the whole molecule and of the surface's light atoms that it engages. A small imaginary one counts as real, and any under 50 cm⁻¹ is raised to that. Every site is taken to cover 0.2 nm², to match the calculated one, to ignore its neighbours and to trap each molecule that strikes it while it's empty. Desorption follows from that by detailed balance. “At once” marks a constant over kT/h, about 10¹³ s⁻¹, where this theory fails and no spread is given. A reaction's rate is how fast an unreacted site is converted for good, if that were its only reaction. A product can fall back until its by-product leaves, or until a further step uses it up, which is assumed to take a second. Only the time that a site spends unreacted is counted, so a rate can exceed that step's. The rate includes the wait for a molecule, so it can't exceed the collisions, and methods that all reach that limit may still differ on the barrier. Tunnelling, other conformers and a weakly bound molecule's free gliding are left out, so the spread isn't the whole error. These are single steps on an ideal face, and not rates of growth.", "celsius": [150, 250, 350, 450], "gas_pressure_Pa": 10, "log10_collisions_with_a_site_per_second": [4.2, 4.1, 4.1, 4.1], "the_whole_molecule": {"vibrations": "calculated", "entropy_of_adsorption_J_per_mol_K_at_250_C_and_1_bar": -201, "desorption": {"log10_prefactor_per_second_at_250_C": 18.4, "arrhenius_activation_energy_eV_at_250_C": {"r²SCAN+rVV10": 1.5, "rev-vdW-DF2": 1.43, "optB88-vdW": 1.75, "HSE06-D3(BJ)": 1.64, "ωB97M-V": 1.63}, "log10_rate_constant_per_second": {"r²SCAN+rVV10": [0.5, 4.0, 6.3, 7.9], "rev-vdW-DF2": [1.4, 4.7, 6.9, 8.4], "optB88-vdW": [-2.4, 1.6, 4.3, 6.2], "HSE06-D3(BJ)": [-1.2, 2.6, 5.1, 6.9], "ωB97M-V": [-1.0, 2.8, 5.3, 7.0], "spread": [3.8, 3.1, 2.6, 2.2]}}, "log10_share_of_sites_taken_if_it_did_not_react": {"r²SCAN+rVV10": [0.0, -0.2, -2.2, -3.9], "rev-vdW-DF2": [0.0, -0.7, -2.8, -4.4], "optB88-vdW": [0.0, 0.0, -0.4, -2.1], "HSE06-D3(BJ)": [0.0, 0.0, -1.1, -2.9], "ωB97M-V": [0.0, 0.0, -1.2, -3.0], "spread": [0.0, 0.7, 2.4, 2.3]}}, "reactions": [{"equation": "Ru(EtCp)₂ → Ru(EtCp)* + EtCp*", "note": "By r²SCAN+rVV10 at 150 °C its product mostly falls back, so its rate rests on the assumed further step, and would be higher if that is quicker.", "vibrations": "calculated", "over_its_transition_state_from_the_bound_molecule": {"log10_prefactor_per_second_at_250_C": 13.8, "arrhenius_activation_energy_eV_at_250_C": {"r²SCAN+rVV10": 2.21, "rev-vdW-DF2": 2.21, "optB88-vdW": 2.17, "HSE06-D3(BJ)": 2.24, "ωB97M-V": 2.39}, "log10_rate_constant_per_second": {"r²SCAN+rVV10": [-12.4, -7.4, -4.0, -1.5], "rev-vdW-DF2": [-12.5, -7.4, -4.0, -1.5], "optB88-vdW": [-11.9, -7.0, -3.7, -1.2], "HSE06-D3(BJ)": [-12.9, -7.8, -4.3, -1.8], "ωB97M-V": [-14.7, -9.2, -5.5, -2.8], "spread": [2.8, 2.2, 1.8, 1.6]}}, "log10_reverse_rate_constant_per_second": {"r²SCAN+rVV10": [7.3, 8.4, 9.1, 9.7], "rev-vdW-DF2": [8.0, 8.9, 9.6, 10.0], "optB88-vdW": [7.7, 8.7, 9.4, 9.9], "HSE06-D3(BJ)": [7.6, 8.7, 9.4, 9.9], "ωB97M-V": [7.6, 8.6, 9.3, 9.8], "spread": [0.7, 0.5, 0.5, 0.3]}, "log10_rate_of_first_reaching_its_product_per_site_per_second": {"r²SCAN+rVV10": [-12.4, -7.6, -6.2, -5.4], "rev-vdW-DF2": [-12.5, -8.1, -6.8, -5.9], "optB88-vdW": [-11.9, -7.0, -4.1, -3.4], "HSE06-D3(BJ)": [-12.9, -7.8, -5.4, -4.7], "ωB97M-V": [-14.7, -9.2, -6.7, -5.8], "spread": [2.8, 2.2, 2.7, 2.5]}, "log10_rate_per_site_per_second": {"r²SCAN+rVV10": [-19.7, -16.0, -15.3, -15.0], "rev-vdW-DF2": [-20.4, -17.0, -16.4, -16.0], "optB88-vdW": [-19.7, -15.8, -13.5, -13.3], "HSE06-D3(BJ)": [-20.5, -16.4, -14.7, -14.5], "ωB97M-V": [-22.3, -17.9, -16.0, -15.7], "spread": [2.6, 2.1, 2.9, 2.7]}}]}, "notes_on_the_results": {"doubts": ["The face has rearranged under the bound molecule, in that 1 of its Al–O bonds parted. The binding includes that, and no barrier to it was searched for."]}, "run_times": ["placing of the adsorbate's starts, by geometry alone: 6 s on 4 vCPUs (Intel Xeon).", "relaxations with a learned potential, and not DFT, 2 runs (132 atoms): 2 to 51 s each on one shared H100.", "anneals by molecular dynamics, and relaxations with a learned potential, and not DFT, 2 runs (132 atoms): 38 to 65 s each on one shared H100.", "search for poses with the learned potential PET-MAD-S 1.6.0 and D3 (132 atoms): 2,505 s on 16 vCPUs (AMD EPYC).", "r²SCAN+rVV10 relaxation, with the learned potential PET-MAD choosing the steps, 11 runs (99 to 132 atoms): 56 to 479 s each on 16 vCPUs (AMD EPYC, Intel Xeon).", "r²SCAN+rVV10 single point, with a search for lower electronic states, 11 runs (99 to 132 atoms): 41 to 350 s each on 16 vCPUs (AMD EPYC, Intel Xeon).", "r²SCAN+rVV10 relaxation of a molecule in the DFT code, with the learned potential PET-MAD choosing the steps, 2 runs (33 atoms): 48 to 336 s each on 16 vCPUs (AMD EPYC).", "r²SCAN+rVV10 single point of a molecule in the DFT code, with a search for lower electronic states (33 atoms): 36 s on 16 vCPUs (AMD EPYC).", "search for the step's paths with the learned potential PET-MAD and D3(BJ) (132 atoms): 12,646 s on 16 vCPUs (AMD EPYC).", "first guesses at the step's saddles with the learned potential PET-MAD and D3(BJ) (132 atoms): 616 s on 16 vCPUs (AMD EPYC).", "searches for saddles and their ends with a learned potential, and not DFT, 3 runs (132 atoms): 25 to 591 s each on one shared H100.", "turning groups about their bonds, with no energies: 3 s on 4 vCPUs (Intel Xeon).", "checks of the proposed structures with the learned potential PET-MAD and D3(BJ) (132 atoms): 316 s on 8 vCPUs (Intel Xeon).", "r²SCAN+rVV10 search for saddles and their ends in the DFT code, with the learned potential PET-MAD choosing the steps (132 atoms): 2,690 s on 32 vCPUs (Intel Xeon).", "rev-vdW-DF2 single point of a molecule in the DFT code, with a search for lower electronic states (33 atoms): 32 s on 16 vCPUs (AMD EPYC).", "optB88-vdW single point of a molecule in the DFT code, with a search for lower electronic states (33 atoms): 22 s on 16 vCPUs (AMD EPYC).", "HSE06-D3(BJ) single point of a molecule in the DFT code, with a search for lower electronic states (33 atoms): 10 s on one H200.", "ωB97M-V single point of a molecule in the DFT code, with a search for lower electronic states (33 atoms): 20 s on one H200.", "rev-vdW-DF2 single point, with a search for lower electronic states, 2 runs (99 to 132 atoms): 44 to 69 s each on 16 vCPUs (AMD EPYC, Intel Xeon).", "optB88-vdW single point, with a search for lower electronic states, 2 runs (99 to 132 atoms): 50 to 63 s each on 16 vCPUs (AMD EPYC).", "HSE06-D3(BJ) single point, with a search for lower electronic states, 2 runs (99 to 132 atoms): 134 to 225 s each on 16 vCPUs (AMD EPYC).", "ωB97M-V single point, with a search for lower electronic states, 2 runs (99 to 132 atoms): 334 to 683 s each on 16 vCPUs (AMD EPYC).", "rev-vdW-DF2 single points on 4 structures in the DFT code, with a search for lower electronic states (132 atoms): 257 s on 16 vCPUs (Intel Xeon).", "optB88-vdW single points on 4 structures in the DFT code, with a search for lower electronic states (132 atoms): 245 s on 16 vCPUs (Intel Xeon).", "HSE06-D3(BJ) single points on 4 structures in the DFT code, with a search for lower electronic states (132 atoms): 1,468 s on 16 vCPUs (Intel Xeon).", "ωB97M-V single points on 4 structures in the DFT code, with a search for lower electronic states (132 atoms): 4,041 s on 16 vCPUs (AMD EPYC).", "r²SCAN+rVV10 force constants by finite differences in the DFT code, 12 runs (33 to 132 atoms): 147 to 2,076 s each on 16 vCPUs (AMD EPYC, Intel Xeon)."]}